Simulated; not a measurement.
{"formula": "C12H16Cl3Cu3N4", "space_group": "P-1", "property": "spin–orbit splittings at the band edges", "method": {"name": "r²SCAN with spin–orbit coupling", "program": "dft", "known_error": "In our tests on 11 semiconductors with no atom heavier than tellurium, r²SCAN's split-off energies were typically 5% under the measured ones (in Carrier and Wei, arXiv:cond-mat/0403409), while its gaps are usually too narrow, and its spin splittings have had only one test against measurement (Sakano et al., arXiv:1205.3005)."}, "notes": ["The bands, and so the gap, were made self-consistent with spin–orbit coupling, with no atom moved.", "The crystal has an inversion, which with time reversal keeps every level twofold, so no band's spins are split.", "Coordinates of k are in the reciprocal axes of the conventional cell.", "The remaining notes are on the crystal's structure and ground state.", "r²SCAN binds monovalent Cu in halides too weakly against divalent Cu and the metal, by 0.3 to 0.5 eV for each Cu atom in our tests against measurement. So it makes the real CuCl, CuBr and CuI unstable, and halides with less Cu too stable.", "r²SCAN+rVV10 puts Cu's and Ag's filled d levels too high, so such a compound's gap is typically 0.6 to 1.1 eV too narrow, and can close."], "values": {"r²SCAN_gap_without_the_coupling_eV": 1.28, "r²SCAN_gap_with_the_coupling_eV": 1.26, "valence_top_at": "near k = (0.04, 0.25, 0.21)", "conduction_bottom_at": "zone-boundary point k = (0.5, 0, 0)", "valence_spin_splitting_meV": 0, "valence_spin_splitting_coefficient_α_eV_Å": 0, "conduction_spin_splitting_meV": 0, "conduction_spin_splitting_coefficient_α_eV_Å": 0}, "structure": {"cell": {"a": 6.995, "b": 9.04, "c": 12.876, "alpha": 83.22, "beta": 85.95, "gamma": 82.18}, "sites": [["N", "2i", 0.0407, 0.2327, 0.014], ["N", "2i", 0.1247, 0.8652, 0.152], ["N", "2i", 0.3711, 0.2371, 0.4469], ["N", "2i", 0.4039, 0.8463, 0.3802], ["H", "2i", 0.0773, 0.6847, 0.5222], ["H", "2i", 0.0928, 0.733, 0.3837], ["H", "2i", 0.1424, 0.0098, 0.8209], ["H", "2i", 0.1621, 0.5568, 0.898], ["H", "2i", 0.1843, 0.0928, 0.5225], ["H", "2i", 0.2051, 0.5578, 0.4399], ["H", "2i", 0.2872, 0.0904, 0.9733], ["H", "2i", 0.3188, 0.5073, 1.0031], ["H", "2i", 0.2859, 0.6496, 0.6833], ["H", "2i", 0.3724, 0.6463, 0.9006], ["H", "2i", 0.3493, 0.4998, 0.6073], ["H", "2i", 0.3851, 0.0186, 0.6763], ["H", "2i", 0.4456, 0.5985, 0.1482], ["H", "2i", 0.4833, 0.7834, 0.1675], ["H", "2i", 0.476, 0.2796, 0.9591], ["H", "2i", 0.4744, 0.4453, 0.3162], ["Cu", "2i", 0.1583, 0.2803, 0.1356], ["Cu", "2i", 0.2123, 0.2719, 0.329], ["Cu", "2i", 0.2386, 0.9346, 0.2687], ["C", "2i", 0.0608, 0.0883, 0.8699], ["C", "2i", 0.141, 0.1341, 0.953], ["C", "2i", 0.1427, 0.7162, 0.0091], ["C", "2i", 0.171, 0.6771, 0.4509], ["C", "2i", 0.2275, 0.7691, 0.091], ["C", "2i", 0.2546, 0.6, 0.9488], ["C", "2i", 0.3168, 0.1403, 0.528], ["C", "2i", 0.3508, 0.7453, 0.4591], ["C", "2i", 0.4036, 0.5951, 0.635], ["C", "2i", 0.4324, 0.7155, 0.1131], ["C", "2i", 0.4273, 0.0996, 0.613], ["C", "2i", 0.4637, 0.7036, 0.5465], ["Cl", "2i", 0.0135, 0.8984, 0.6642], ["Cl", "2i", 0.0955, 0.479, 0.2286], ["Cl", "2i", 0.4385, 0.1226, 0.1675]], "relaxed_in": "r²SCAN+rVV10", "starting_structure": "a measured one from the Crystallography Open Database"}, "ground_state": {"method": "r²SCAN+rVV10", "program": "dft", "energy_above_hull_meV_per_atom": 209, "magnetic_order": "none"}, "notes_on_the_results": {"notes": ["Without the coupling, neither edge is a threefold level that lies clear of the other bands, so no split-off energy is given.", "The remaining notes are on the crystal's structure and ground state.", "Its volume ends 8% smaller than in the measured structure from which it began. The calculation leaves out thermal and zero-point expansion."]}, "run_times": {"this_property": ["r²SCAN single point, 2 runs (76 atoms): 11 s (18 k-points) and 27 s (60 k-points) on 16 vCPUs (AMD EPYC).", "r²SCAN single point with band energies, 2 runs (76 atoms, 18 k-points): 27 s (bands at 46 k-points) and 34 s (bands at 70 k-points) on 16 vCPUs (AMD EPYC).", "r²SCAN+SOC single point with band energies (76 atoms, 18 k-points, with a search for the band edges over many further k-points): 64 s on 16 vCPUs (AMD EPYC).", "Together these used 43 vCPU-minutes."]}}